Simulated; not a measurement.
{"formula": "BaAl4O7", "space_group": "Pnma", "property": "point defect", "of": {"defect": "O vacancy", "site": ["O", "8d", 0.1097, 0.6134, 0.6454]}, "method": {"name": "HSE06 supercell at one k-point, with the atoms held where r²SCAN left them after a search in PBEsol, and corrected for its size", "program": "VASP 6.6.1, with our DFT code for the band gap and the permittivities, and pydefect 0.10.1 for the correction", "known_error": "Seven anion vacancies' levels were 0.5 eV from measured ones on average."}, "notes": ["Only the nearest neighbours are listed, so longer bonds may be left out.", "The remaining notes are on the crystal's structure and ground state.", "The gap in r²SCAN is typically 20 to 30% too narrow, by our tests."], "caution": "Some of these results are doubtful; see the notes after them.", "structure": {"cell": {"a": 10.264, "b": 12.891, "c": 4.898}, "sites": [["Ba", "4c", 0.1664, 0.25, 0.2266], ["Al", "8d", 0.0922, 0.6319, 0.2937], ["Al", "8d", 0.1569, 0.0016, 0.7997], ["O", "4c", 0.3384, 0.25, 0.7082], ["O", "8d", 0.0693, 0.1162, 0.8024], ["O", "8d", 0.1097, 0.6134, 0.6454], ["O", "8d", 0.1899, 0.5312, 0.1453]], "relaxed_in": "r²SCAN", "starting_structure": "a calculated one from the Materials Project"}, "values": {"host_band_gap_eV": 6.03, "stable_charges": [2, 0], "further_charges_may_be_stable": true, "transition_levels": [{"charges": "+2/0", "above_valence_band_eV": 3.93, "below_conduction_band_eV": 2.1}]}, "ground_state": {"method": "r²SCAN", "program": "our DFT code", "energy_above_hull_meV_per_atom": 40, "magnetic_order": "none"}, "notes_on_the_results": {"notes": ["Charges from +2 to 0 were calculated, in a supercell of 96 atoms whose images lie 9.8 Å apart. There, at one mean-value k-point, away from Γ, VASP relaxed ten defect structures with PBEsol, and then, with r²SCAN, the best at each charge that the defect held. A relaxation stops, often at its first step in the second functional, once it is predicted to gain under 4 meV more in the first or 8 meV in the second, and that gain is counted. One that runs out of steps may have up to 50 meV left. The size correction (after Kumagai and Oba) uses a static permittivity of 8.6 to 16.8 by axis. Of three sites it is on the one that is lowest at a charge of +2, by 0.18 and 1.99 eV in PBEsol. Its other charges were started only there, and on another site its levels may differ. Of the four sites that O has, only three were calculated.", "VASP then ran HSE06 on three of the defect's structures and on the perfect cell, with the atoms held. Those are the states that were stable in r²SCAN or might become so, and the hybrid hasn't tested any other charge. The valence-band top is the perfect cell's highest level, moved by r²SCAN's step from its k-point to the true top, and the gap of 6.0 eV is HSE06's by our DFT code.", "As the Fermi level rises through the gap, the defect's charge goes from +2 to 0. (+2/0) lies 3.93 eV above the valence-band top and 2.10 eV below the conduction-band bottom. It takes more than one electron at once (negative U), and there the charge +1 lies 0.64 eV higher. No negative state was found to be stable in the gap.", "Counting from the valence-band top, the study from r²SCAN's energies, in the same gap, has (+2/0) at 3.91 eV.", "At a charge of +2, one Al atom nearby moves 1.1 Å away from the site, and then has 4 O at 1.70 to 1.88 Å, while one other Al atom moves 0.9 Å away from the site. At a charge of 0, its 2 nearest Al (at first 1.74 Å away) move about 0.15 Å inwards.", "No run was made at a negative charge, since the search stops where PBEsol shows no level of the defect's own for more electrons, so such a state isn't ruled out.", "HSE06 often makes so wide a gap too narrow, by a few tenths of an eV or, in the widest, by over 2 eV, so levels may lie further from one edge or both than is given, and one just inside the true gap may be missed.", "The remaining notes are on the crystal's structure and ground state.", "The crystal's relaxation began in space group Pmc2_1 with 48 atoms in the primitive cell, and ended within 0.03 Å of the higher symmetry of space group Pnma.", "Another structure of this formula, one built by analogy with a form of SrAl₄O₇, in space group C2/c, lies 24 meV per atom below the crystal."]}, "run_times": {"this_property": ["Our DFT code, r²SCAN single point (48 atoms, 16 k-points): 42 s on 4 vCPUs (Intel Xeon).", "Our DFT code, r²SCAN single point (48 atoms, 72 k-points): 41 s on 16 vCPUs (Intel Xeon).", "Our DFT code, HSE06 single point with band energies (48 atoms, 8 k-points, bands at 1 k-point): 91 s on 32 vCPUs (AMD EPYC).", "Our DFT code, r²SCAN single point with band energies (48 atoms, 32 k-points, bands at 4 k-points): 15 s on 16 vCPUs (AMD EPYC).", "Our DFT code, r²SCAN DFPT Γ-point phonons, permittivity and Born charges with their ground state (48 atoms, 16 k-points, further k-points of its own for the field's response): 4.8 min on 16 vCPUs (Intel Xeon).", "pydefect, finite-size charge corrections, 10 runs: 2 to 4 s each on 4 vCPUs, summing to 26 s.", "Its runs, timed or not, include those on the perfect crystal, and the semilocal search for the defect's structures."]}}